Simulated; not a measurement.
{"formula": "Si", "space_group": "Fd-3m", "property": "a dopant's or impurity's charge states, levels and formation energy", "of": {"defect": "interstitial Ta"}, "series": ["Guests between the atoms in Si (Fd-3m)", "Ta between the atoms in different crystals"], "results": {"r²SCAN": {"method": {"name": "r²SCAN supercell at one k-point, searched from several starting structures in PBEsol, corrected for its size, and set against HSE06's band edges, with the energies of the states that are stable or nearly so from a larger supercell of 128 atoms at four k-points", "program": "VASP 6.6.1 for the supercells and the alignment of the band edges, and our DFT code for the host's permittivities, gap in HSE06 and competing phases, with our own scripts for the search, the relaxations and the size correction", "known_error": "As it's run here, against 10 measured levels of interstitials (all in Si or Ge), this method was 0.08 eV off on average, or 7% of the gap (18% at worst), where guessing mid-gap is 27% off. Any that it didn't find in the gap (2) count as at its edge. That passed our mark. As it's run here, against 33 measured levels of 4d and 5d metals on a site (21 in Si or Ge), this method was 0.18 eV off on average, or 14% of the gap (35% at worst), and mostly too high, where guessing mid-gap is 26% off. Any that it didn't find in the gap (5) count as at its edge. That passed our mark. The tests of the method as it's run here weren't blind: the calculation, and our rules for which values count, were refined after results on those cases had been seen, though nothing was fitted to them. Formation energies were checked only for 8 interstitial 3d metals in Si, and were 0.43 eV (16%) from measured ones on average, and mostly too low.", "formation_energies": "They are VASP's, all lowered by 0.07 eV, which is our DFT code's difference from it on single points at a charge of 0, each with its own elements. That is because VASP's PAW files here are lighter."}, "values": {"host_band_gap_in_HSE06_eV": 1.14, "stable_charges": [2, 1, 0, -1], "transition_levels": [{"charges": "+2/+1", "above_valence_band_eV": 0.35, "below_conduction_band_eV": 0.79}, {"charges": "+1/0", "above_valence_band_eV": 0.56, "below_conduction_band_eV": 0.58}, {"charges": "0/-1", "above_valence_band_eV": 1.01, "below_conduction_band_eV": 0.13}], "formation_energy_with_fermi_level_at_valence_band_top_eV": {"+3": 3.91, "+2": 3.42, "+1": 3.77, "0": 4.34, "-1": 5.35}, "formation_energy_with_fermi_level_in_mid_gap_eV": 4.34, "growth_for_these_energies": {"favours_the_defect": "most", "chemical_potentials_from_elements_at_0_K_eV": {"Ta": -1.38}, "in_equilibrium_with": ["solid TaSi₂ from the Materials Project"]}, "unpaired_electrons": {"+2": 3, "+1": null, "0": 1, "-1": 0}}, "bader_charges": {"method": "Bader's partition of r²SCAN's density in our DFT code, on VASP's structures and spins, in units of e. They are usually much smaller than formal charges.", "doubt": "For this defect, or for many in silicon, our DFT code warned of the partition, or left some electrons in basins without a nucleus. So all these charges may be far off.", "by_the_cell's_charge": {"+2": {"guest": 0.98, "nearest_neighbours": [{"element": "Si", "count": 10, "mean_charge": -0.27, "in_the_perfect_crystal": 0.0}]}, "+1": {"guest": 0.82, "nearest_neighbours": [{"element": "Si", "count": 10, "mean_charge": -0.24, "in_the_perfect_crystal": 0.0}]}, "0": {"guest": 0.74, "nearest_neighbours": [{"element": "Si", "count": 10, "mean_charge": -0.23, "in_the_perfect_crystal": 0.0}]}, "−1": {"guest": 0.66, "nearest_neighbours": [{"element": "Si", "count": 10, "mean_charge": -0.22, "in_the_perfect_crystal": 0.0}]}}}, "second_code": {"method": "Our DFT code repeated the stable states in r²SCAN as single points on VASP's structures and spins, with its own PAW files and its own energies of the elements. It then searched each for a lower electronic state, with the spin free and the atoms held. The structures, the band edges, any change in a larger supercell and any hydrogen-like estimate are taken from the first calculation, so those aren't checked.", "levels_above_valence_band": {"(+2/+1)": {"VASP_eV": 0.35, "dft_eV": 0.35, "difference_as_percent_of_the_gap": -0.6}, "(+1/0)": {"VASP_eV": 0.56, "dft_eV": 0.56, "difference_as_percent_of_the_gap": -0.9}, "(0/−1)": {"VASP_eV": 1.01, "dft_eV": 1.0, "difference_as_percent_of_the_gap": -1.1}}, "formation_energy_from_the_elements_in_mid_gap": {"VASP_eV": 3.02, "dft_eV": 2.96, "difference_as_percent": -2.2}, "search_by_charge": {"+2": "It found no state more than 0.05 eV lower.", "+1": "It found no state more than 0.05 eV lower.", "0": "It found no state more than 0.05 eV lower.", "−1": "It found no state more than 0.05 eV lower."}}, "g0w0": {"method": "Our DFT code ran G₀W₀ from r²SCAN, without spin–orbit coupling, on the host's own cell, with a k-mesh of 5×5×5, and on the defect's closed shells, with the supercell's 54 sites and one k-point. A closed shell's quasiparticle gives the level with the atoms held, and our own code corrects that for the cell's size, taking its charge as a point. VASP's energy of the relaxation that follows is added where an electron leaves, and subtracted where one arrives. A level that takes several electrons at once is the mean of its steps. These levels weren't converged in the cell's size or checked against measurements, and a d or f level can depend strongly on the functional from which G₀W₀ starts.", "host's_gap_eV": 1.29, "levels": {"(+1/0)": {"r²SCAN's_level_as_percent_of_HSE06's_gap": 50, "G₀W₀'s_level_above_its_valence_band_eV": 0.61, "as_percent_of_its_gap": 47, "steps": [{"from_charge": 1, "to_charge": 0, "G₀W₀'s_level_with_the_atoms_held_eV": 0.83, "r²SCAN's_relaxation_energy_eV": 0.1, "change_in_a_larger_supercell_eV": -0.12}]}}}}, "HSE06": {"method": {"name": "HSE06 supercell at one k-point, with the atoms relaxed from where r²SCAN left them after a search in PBEsol, and corrected for its size, with r²SCAN's changes of energy in a larger supercell of 128 atoms at four k-points", "program": "Our DFT code, after the semilocal runs in VASP 6.6.1, with our own scripts for the search, the relaxations and the size correction", "known_error": "As it's run here, against 9 measured levels of interstitials (all in Si or Ge), this method was 0.13 eV off on average, or 12% of the gap (28% at worst), where guessing mid-gap is 26% off. Any that it didn't find in the gap (2) count as at its edge. That missed our pass mark, since it lacked over a fifth of the levels. It gave no value for 1 more. As it's run here, against 33 measured levels of 4d and 5d metals on a site (21 in Si or Ge), this method was 0.12 eV off on average, or 10% of the gap (32% at worst), and mostly too high, where guessing mid-gap is 26% off. Any that it didn't find in the gap (6) count as at its edge. That passed our mark. The tests of the method as it's run here weren't blind: the calculation, and our rules for which values count, were refined after results on those cases had been seen, though nothing was fitted to them."}, "values": {"host_band_gap_eV": 1.14, "stable_charges": [2, 1, 0, -1], "transition_levels": [{"charges": "+2/+1", "above_valence_band_eV": 0.34, "below_conduction_band_eV": 0.8}, {"charges": "+1/0", "above_valence_band_eV": 0.55, "below_conduction_band_eV": 0.59}, {"charges": "0/-1", "above_valence_band_eV": 1.02, "below_conduction_band_eV": 0.12}], "capture_of_a_carrier": {"check_of_the_relaxation_energy": {"method": "r²SCAN in VASP, on its own structures, corrected for each cell's size", "in_the_first_supercell_at_one_k_point_eV": 0.1, "in_128_atoms_with_four_k_points_eV": 0.11}, "charge_before": 1, "captures": "electron", "zero_phonon_line_eV": 0.59, "relaxation_energy_eV": 0.12, "mean_phonon_energy_meV": 32, "huang_rhys_factor": 3.8, "classical_barrier_to_nonradiative_capture_eV": 0.45, "emission_peak_if_radiative_eV": 0.47, "emission_width_at_300_K_eV": 0.2}}}, "DD-RSH-CAM": {"method": {"name": "DD-RSH-CAM supercell at one k-point, with the atoms relaxed from where r²SCAN left them after a search in PBEsol, and corrected for its size, with r²SCAN's changes of energy in a larger supercell of 128 atoms at four k-points", "program": "Our DFT code, after the semilocal runs in VASP 6.6.1, with our own scripts for the search, the relaxations and the size correction", "known_error": "As it's run here, against 9 measured levels of interstitials (all in Si or Ge), this method was 0.23 eV off on average, or 20% of the gap (54% at worst), and mostly too high, where guessing mid-gap is 26% off. Any that it didn't find in the gap (2) count as at its edge. That missed our pass mark, since it lacked over a fifth of the levels. It gave no value for 1 more. As it's run here, against 31 measured levels of 4d and 5d metals on a site (21 in Si or Ge), this method was 0.17 eV off on average, or 13% of the gap (32% at worst), and mostly too high, where guessing mid-gap is 25% off. Any that it didn't find in the gap (6) count as at its edge. That passed our mark. It gave no value for 2 more. The tests of the method as it's run here weren't blind: the calculation, and our rules for which values count, were refined after results on those cases had been seen, though nothing was fitted to them."}, "values": {"host_band_gap_eV": 1.09, "stable_charges": [2, 1, 0, -1], "transition_levels": [{"charges": "+2/+1", "above_valence_band_eV": 0.29, "below_conduction_band_eV": 0.79}, {"charges": "+1/0", "above_valence_band_eV": 0.5, "below_conduction_band_eV": 0.58}, {"charges": "0/-1", "above_valence_band_eV": 0.95, "below_conduction_band_eV": 0.14}], "capture_of_a_carrier": {"check_of_the_relaxation_energy": {"method": "r²SCAN in VASP, on its own structures, corrected for each cell's size", "in_the_first_supercell_at_one_k_point_eV": 0.1, "in_128_atoms_with_four_k_points_eV": 0.11}, "charge_before": 1, "captures": "electron", "zero_phonon_line_eV": 0.58, "relaxation_energy_eV": 0.12, "mean_phonon_energy_meV": 32, "huang_rhys_factor": 3.7, "classical_barrier_to_nonradiative_capture_eV": 0.45, "emission_peak_if_radiative_eV": 0.46, "emission_width_at_300_K_eV": 0.2}}}}, "formation_energy_from_the_elements_in_mid_gap": {"about": "The guest comes from its element at 0 K, and any atom that it replaces returns to its own, so no compound limits their chemical potentials. The Fermi level is in the middle of HSE06's gap, and each method has its own lowest charge there. The elements have r²SCAN's structures and magnetic orders in each method, but for weak moments and moves worth under 0.05 eV, and any change that r²SCAN found in a larger supercell is added in each. Unless it's noted otherwise, the r²SCAN and rev-vdW-DF2 values are VASP's, shifted by our DFT code's difference from it on single points in r²SCAN. The HSE06 value comes from the same code and supercells as its levels, with no dispersion forces. The rev-vdW-DF2 value comes from single points in VASP on r²SCAN's structures and spins, at each charge within 0.5 eV of the lowest in r²SCAN. HSE06's and rev-vdW-DF2's formation energies haven't been checked against measurements. HSE06's value rests on elemental Ta, and a hybrid is poorly suited to a metal with partly filled d bands.", "r²SCAN": {"program": "VASP, shifted towards our DFT code", "charge": 0, "energy_eV": 2.96}, "HSE06": {"program": "our DFT code", "charge": 0, "energy_eV": 3.07, "by_charge_with_fermi_level_at_valence_band_top_eV": {"+2": 2.18, "+1": 2.52, "0": 3.07, "−1": 4.09}}, "rev-vdW-DF2": {"program": "VASP, shifted towards our DFT code", "charge": 0, "energy_eV": 2.94}, "agreement": {"on_the_sign": "they agree", "spread_eV": 0.13, "spread_as_percent_of_the_mean_size": 4}}, "explaining_quantities": {"about": "These are for the first supercell, and the charges that came out stable, except those whose energy is only an estimate. Each functional relaxes from the last one's structure, and stops once it's predicted to gain under 8 meV more (16 in r²SCAN, after its first step), so distances may be a few hundredths of an Å off its own minimum, or still the last one's. One k-point can split bonds that should be equal, by as much as 6% for a soft centre in a narrow gap, and so a splitting of that size doesn't show a real distortion. A guest's move off its site may be false too. Orbitals are Kohn–Sham ones at the supercell's one k-point, which misses the band edges, and count from that functional's own valence-band top with no correction for the cell's charge, so they aren't transition levels. The nearest atoms needn't all be bonded.", "host_band_edges_on_r²SCAN's_structure_with_the_mean_potentials_aligned": {"r²SCAN": {"valence_band_top_eV": 0.0, "conduction_band_bottom_eV": 0.79}, "HSE06": {"valence_band_top_eV": -0.26, "conduction_band_bottom_eV": 0.88}}, "host_static_permittivity_in_r²SCAN_principal_values": [11.7, 11.7, 11.7], "r²SCAN": {"moments_and_shares": "within VASP's atomic spheres", "by_charge": {"+2": {"nearest_atoms_Å": {"Si": [2.48, 2.48, 2.48, 2.48, 2.78, 2.78, 2.79, 2.79, 2.79, 2.8]}, "largest_move_of_a_host_atom_Å": 0.12, "the_cell's_moment_μB": 3, "moment_on_the_guest_μB": 0.98, "highest_filled_orbital": {"eV": 0.04, "percent_on_the_guest": 36}, "lowest_empty_orbital": {"eV": 0.44, "percent_on_the_guest": 55}}, "+1": {"is_settled": false, "nearest_atoms_Å": {"Si": [2.42, 2.42, 2.51, 2.52, 2.61, 2.79, 2.79, 2.81, 2.81, 2.89]}, "largest_move_of_a_host_atom_Å": 0.24, "the_cell's_moment_μB": 0, "highest_filled_orbital": {"eV": 0.22, "percent_on_the_guest": 44}, "lowest_empty_orbital": {"eV": 0.67, "percent_on_the_guest": 43}}, "0": {"nearest_atoms_Å": {"Si": [2.41, 2.42, 2.49, 2.5, 2.71, 2.77, 2.77, 2.78, 2.78, 2.82]}, "largest_move_of_a_host_atom_Å": 0.15, "the_cell's_moment_μB": 1, "moment_on_the_guest_μB": 0.28, "highest_filled_orbital": {"eV": 0.43, "percent_on_the_guest": 43}, "lowest_empty_orbital": {"eV": 0.79, "percent_on_the_guest": 42}}, "-1": {"nearest_atoms_Å": {"Si": [2.41, 2.43, 2.47, 2.47, 2.75, 2.75, 2.76, 2.76, 2.77, 2.78]}, "largest_move_of_a_host_atom_Å": 0.11, "the_cell's_moment_μB": 0, "highest_filled_orbital": {"eV": 0.59, "percent_on_the_guest": 44}, "lowest_empty_orbital": {"eV": 1.19, "percent_on_the_guest": 26}}}}, "HSE06": {"moments_and_shares": "Hirshfeld's and Voronoi's, in our DFT code", "by_charge": {"+2": {"nearest_atoms_Å": {"Si": [2.5, 2.5, 2.5, 2.5, 2.78, 2.78, 2.78, 2.78, 2.78, 2.79]}, "largest_move_of_a_host_atom_Å": 0.14, "the_cell's_moment_μB": 3, "moment_on_the_guest_μB": 1.16, "highest_filled_orbital": {"eV": 0.07, "percent_on_the_guest": 20}, "lowest_empty_orbital": {"eV": 0.9, "percent_on_the_guest": 24}}, "+1": {"nearest_atoms_Å": {"Si": [2.43, 2.43, 2.53, 2.55, 2.6, 2.78, 2.79, 2.8, 2.8, 2.87]}, "largest_move_of_a_host_atom_Å": 0.26, "the_cell's_moment_μB": 0, "highest_filled_orbital": {"eV": 0.28, "percent_on_the_guest": 21}, "lowest_empty_orbital": {"eV": 1.1, "percent_on_the_guest": 18}}, "0": {"nearest_atoms_Å": {"Si": [2.42, 2.43, 2.51, 2.52, 2.71, 2.76, 2.76, 2.77, 2.77, 2.8]}, "largest_move_of_a_host_atom_Å": 0.17, "the_cell's_moment_μB": 1, "moment_on_the_guest_μB": 0.33, "highest_filled_orbital": {"eV": 0.53, "percent_on_the_guest": 21}, "lowest_empty_orbital": {"eV": 1.22, "percent_on_the_guest": 17}}, "-1": {"nearest_atoms_Å": {"Si": [2.42, 2.44, 2.49, 2.49, 2.75, 2.75, 2.75, 2.75, 2.76, 2.77]}, "largest_move_of_a_host_atom_Å": 0.13, "the_cell's_moment_μB": 0, "highest_filled_orbital": {"eV": 0.7, "percent_on_the_guest": 20}, "lowest_empty_orbital": {"eV": 1.59, "percent_on_the_guest": 6}}}}, "DD-RSH-CAM": {"moments_and_shares": "Hirshfeld's and Voronoi's, in our DFT code", "by_charge": {"+2": {"nearest_atoms_Å": {"Si": [2.5, 2.5, 2.5, 2.5, 2.77, 2.78, 2.78, 2.78, 2.78, 2.79]}, "largest_move_of_a_host_atom_Å": 0.14, "the_cell's_moment_μB": 3, "moment_on_the_guest_μB": 1.14, "highest_filled_orbital": {"eV": 0.04, "percent_on_the_guest": 18}, "lowest_empty_orbital": {"eV": 0.86, "percent_on_the_guest": 24}}, "+1": {"nearest_atoms_Å": {"Si": [2.43, 2.44, 2.54, 2.55, 2.61, 2.78, 2.79, 2.8, 2.8, 2.87]}, "largest_move_of_a_host_atom_Å": 0.25, "the_cell's_moment_μB": 0, "highest_filled_orbital": {"eV": 0.23, "percent_on_the_guest": 20}, "lowest_empty_orbital": {"eV": 1.06, "percent_on_the_guest": 18}}, "0": {"nearest_atoms_Å": {"Si": [2.43, 2.44, 2.52, 2.53, 2.71, 2.76, 2.76, 2.77, 2.77, 2.8]}, "largest_move_of_a_host_atom_Å": 0.17, "the_cell's_moment_μB": 1, "moment_on_the_guest_μB": 0.33, "highest_filled_orbital": {"eV": 0.46, "percent_on_the_guest": 20}, "lowest_empty_orbital": {"eV": 1.17, "percent_on_the_guest": 16}}, "-1": {"nearest_atoms_Å": {"Si": [2.43, 2.45, 2.49, 2.5, 2.74, 2.74, 2.75, 2.75, 2.77, 2.77]}, "largest_move_of_a_host_atom_Å": 0.13, "the_cell's_moment_μB": 0, "highest_filled_orbital": {"eV": 0.62, "percent_on_the_guest": 19}, "lowest_empty_orbital": {"eV": 1.53, "percent_on_the_guest": 7}}}}}, "structure": {"host": {"relaxed_in": "r²SCAN", "relaxed_by": "our DFT code", "origin_choice": 2, "cell": {"a": 5.444}, "sites": [["Si", "8a", 0.125, 0.125, 0.125]], "starting_structure": "a measured one from the Crystallography Open Database"}, "defect_in_r²SCAN": {"supercell_vectors_Å": [[8.167, -8.167, 0.0], [8.167, 0.0, 8.167], [0.0, -8.167, 8.167]], "the_16_nearest_atoms_from_the_guest_by_charge_Å": {"+2": [["Si", -1.43, 1.43, 1.43], ["Si", 1.43, -1.43, 1.43], ["Si", -1.43, -1.43, -1.44], ["Si", 1.43, 1.43, -1.44], ["Si", 0.0, 2.78, -0.01], ["Si", 0.0, -2.78, -0.01], ["Si", 2.79, 0.0, -0.01], ["Si", -2.79, 0.0, -0.01], ["Si", 0.0, 0.0, -2.79], ["Si", 0.0, 0.0, 2.8], ["Si", -1.38, 4.09, -1.37], ["Si", 1.38, -4.09, -1.37], ["Si", 4.09, -1.38, -1.37], ["Si", -1.38, 1.38, -4.09], ["Si", 1.38, -1.38, -4.09], ["Si", -4.09, 1.38, -1.38]], "+1, not settled": [["Si", 1.37, 1.36, -1.46], ["Si", -1.35, -1.38, -1.47], ["Si", 1.52, -1.52, 1.29], ["Si", -1.52, 1.53, 1.31], ["Si", -0.01, 0.01, 2.61], ["Si", -2.78, 0.07, -0.04], ["Si", -0.05, 2.79, -0.05], ["Si", 2.81, -0.06, -0.05], ["Si", 0.06, -2.81, -0.05], ["Si", 0.01, 0.0, -2.89], ["Si", -1.35, -1.36, 4.0], ["Si", 1.36, 1.36, 4.0], ["Si", -4.08, -1.36, 1.31], ["Si", 1.36, 4.09, 1.31], ["Si", 4.09, 1.36, 1.31], ["Si", -1.36, -4.09, 1.31]], "0": [["Si", 1.38, 1.38, -1.42], ["Si", -1.38, -1.39, -1.43], ["Si", 1.46, -1.46, 1.39], ["Si", -1.46, 1.47, 1.41], ["Si", 0.0, 0.01, 2.71], ["Si", -2.77, 0.05, -0.01], ["Si", -0.04, 2.77, -0.01], ["Si", 2.78, -0.04, -0.01], ["Si", 0.04, -2.78, -0.01], ["Si", 0.0, 0.0, -2.82], ["Si", -1.36, -1.36, 4.07], ["Si", 1.36, 1.36, 4.07], ["Si", -4.08, -1.36, 1.36], ["Si", 1.35, 4.08, 1.36], ["Si", 4.08, 1.36, 1.36], ["Si", -1.35, -4.08, 1.36]], "-1": [["Si", 1.4, 1.38, -1.41], ["Si", -1.4, -1.4, -1.41], ["Si", -1.42, 1.42, 1.44], ["Si", 1.42, -1.42, 1.45], ["Si", 0.03, -2.75, -0.02], ["Si", -0.02, 2.75, -0.01], ["Si", -2.76, 0.03, -0.02], ["Si", 2.76, -0.03, 0.0], ["Si", 0.0, 0.0, -2.77], ["Si", 0.02, 0.01, 2.78], ["Si", 1.35, 4.07, 1.38], ["Si", -4.07, -1.35, 1.37], ["Si", -1.35, -4.07, 1.37], ["Si", 4.07, 1.35, 1.38], ["Si", -1.37, 1.36, -4.07], ["Si", -1.38, 4.07, -1.35]]}}}, "notes": {"on all the methods": ["Charges from +3 to −1 were calculated, in a supercell of 54 atoms whose images lie 11.5 Å apart. There, at one mean-value k-point, away from Γ, VASP relaxed 49 defect structures with PBEsol, and then, with r²SCAN, the best at each charge that the defect held. A relaxation stops, often at its first step in the second functional, once it is predicted to gain under 4 meV more in the first or 8 meV in the second (16 after its first step), and that gain is counted. One that runs out of steps may have up to 50 meV left. The size correction (after Kumagai and Oba) uses a static permittivity of 11.7. Of the structures in PBEsol, 36 began from random places, at charges of +3, +2, +1, 0 and −1, and one of these came to no usable end. Where PBEsol left other forms near the best there, the lowest few were relaxed in r²SCAN too. That stage found no clearly lower state that is counted.", "Only its likeliest places and some random ones were calculated, so a lower one may have been missed.", "A guest that takes a host atom's site, and leaves that atom between the others, can count as this defect too, but the search often misses such forms. The values aren't compared with those of the two as separate defects, which may cost less.", "Only the nearest neighbours are listed, so longer bonds may be left out.", "Every value leaves out spin–orbit coupling, which in r²SCAN narrows the host's gap by 0.02 eV (2%). It is strong in the 5d shell of Ta, so any level or spin that involves that shell is less sure.", "The host was relaxed with its symmetry kept. On a coarser k-mesh that both codes took, VASP's gap with the supercell's PAW files differs from our DFT code's in HSE06 by +0.010 eV (+0.9%), and in DD-RSH-CAM by +0.034 eV (+3.1%).", "DD-RSH-CAM's share of exact exchange comes from the electronic permittivity in r²SCAN, and wasn't made self-consistent. Fitted to the screening in the random-phase approximation on r²SCAN's bands, its inverse range is 1.23 Å⁻¹.", "The search can still miss a lower structure. In 91 settled defects of a random sample, twelve further random starting structures at each charge that they held lowered the least energy at some Fermi level by over 0.1 eV in 11, in r²SCAN's first supercell. The median of those falls was 0.4 eV (17% of the gap), and the largest 1.9 eV. Counting unstable charges too, 27 of 424 states fell by over 0.1 eV. This record's values include no such further random structures.", "To scale any error here, 0.1 eV is 8.8% of this crystal's gap in HSE06. The tests and other runs of ours that the methods' notes cite mostly used earlier builds of the programs."], "on r²SCAN": ["Aligned by the mean electrostatic potential, HSE06's valence-band top lies 0.26 eV below r²SCAN's, and its conduction-band bottom 0.09 eV above r²SCAN's, whose gap is 0.79 eV with the supercell's settings. Unless it is said below, a deep level stays put while those edges move, so its depth changes by that edge's shift.", "With r²SCAN, VASP also relaxed the states that are stable or nearly so in a larger supercell, of 128 atoms whose images lie 15.4 Å apart, and corrected them likewise. That changed their energies by −0.06 eV at +2, +0.18 eV at +1, +0.06 eV at 0 and −0.02 eV at −1. In that cell they and the perfect crystal were last relaxed with four k-points in place of one, which by itself changed their energies by up to 0.12 eV. The results include those changes, while the structures and the relaxation that follows a capture are the first cell's. Any other charge takes the change of the nearest one that was repeated. Counting from the valence-band top, the first cell alone gave (+2/+1) at 0.12 eV; (+1/0) at 0.69 eV; (0/−1) at 1.09 eV. A still larger cell might move (+2/+1), (+1/0) and the formation energy by up to as much again, either way.", "At a charge of +2, with three unpaired electrons and 65% of the atoms' spin on one Ta, it has 10 Si at 2.48 to 2.80 Å. At a charge of +1, it has 10 Si at 2.42 to 2.89 Å. At a charge of 0, with one unpaired electron and 54% of the atoms' spin on one Ta, it has 10 Si at 2.41 to 2.82 Å. At a charge of −1, it has 10 Si at 2.41 to 2.78 Å.", "From its element at 0 K, whatever else that would form, it costs 1.38 eV less.", "At a charge of +1 the defect can capture an electron from the conduction-band bottom, which frees 0.58 eV. The atoms then move, by 1.3 amu^½ Å in mass-weighted distance, and give 0.10 eV to phonons, so the emission peaks at 0.48 eV. By the forces that set off that motion, the phonons' mean energy is 32 meV, and so the Huang–Rhys factor is 3.1. That makes the band 0.13 eV wide at half its height in the cold, and 0.18 eV at 300 K. The two states' parabolas cross 0.56 eV up, which is the classical barrier to capture without light. Any error in HSE06's gap passes into these energies. Stiff modes rule the phonons' mean energy, so the Huang–Rhys factor is a lower bound. This isn't the light of a transition within Ta's own d or f shells, which wasn't calculated. In our tests of an earlier version of this method in GaN, emission peaks were 0.15 to 0.9 eV too low, or 4 to 26% of its gap.", "Where Ta has a partly filled d or f shell, its levels are less sure, since r²SCAN misplaces such a shell. The spin isn't settled, since in the first supercell, with two unpaired electrons the charge of +1 lies only about 0.08 eV higher than with none.", "At a charge of +3, where it isn't stable, the last carriers may be the band's own, which only so small a cell holds near the defect. The size correction reaches 1.8 eV in the first supercell, so the energy at a charge of +3 is less sure. The charge +1 is stable by only 0.11 eV, which is within this method's error, so it may not be stable at all.", "The chemical potentials rest on energies at 0 K in r²SCAN, by our DFT code, of the elements, the host and any competing phases, each relaxed within its symmetry and searched for lower magnetic states in small cells. Those phases were picked from lists of known and predicted crystals by earlier calculations and learned potentials' estimates, so one may have been missed. Unmeasured cells that seem to be only the host with a little of the guest weren't counted."], "on HSE06": ["Our DFT code then relaxed the perfect cell and eight of the defect's structures in HSE06, on the same lattice. The perfect cell's atoms hardly moved. The valence-band top is the perfect cell's highest level, moved by HSE06's step from its k-point to the true top, and the gap of 1.1 eV is HSE06's by our DFT code.", "At each structure's end our DFT code searched for a lower electronic state, with the net spin free. The atoms were held in that search, so it can miss a state that is lower only once they have moved. For the states that count it found none more than 0.03 eV lower.", "With r²SCAN, VASP also relaxed the states that are stable or nearly so in a larger supercell, of 128 atoms whose images lie 15.4 Å apart, and corrected them likewise. That changed their energies by −0.06 eV at +2, +0.18 eV at +1, +0.06 eV at 0 and −0.02 eV at −1. In that cell they and the perfect crystal were last relaxed with four k-points in place of one, which by itself changed their energies by up to 0.12 eV. HSE06 wasn't run in that cell, and its energies at those charges are given the same changes. A still larger cell might move a level by up to as much again, either way. Any other charge takes the change of the nearest one that was repeated.", "As the Fermi level rises through the gap, the defect's charge goes from +2 to +1, then 0, then −1. (+2/+1) lies 0.34 eV above the valence-band top and 0.80 eV below the conduction-band bottom. (+1/0) lies 0.55 eV above the valence-band top and 0.59 eV below the conduction-band bottom. (0/−1) lies 1.02 eV above the valence-band top and 0.12 eV below the conduction-band bottom.", "Counting from the valence-band top, the study from r²SCAN's energies, in the same gap, has (+2/+1) at 0.35 eV; (+1/0) at 0.56 eV; (0/−1) at 1.01 eV.", "At a charge of +2, with three unpaired electrons and 39% of the atoms' spin on one Ta, it has 10 Si at 2.50 to 2.79 Å. At a charge of +1, it has 10 Si at 2.43 to 2.87 Å. At a charge of 0, with one unpaired electron and 33% of the atoms' spin on one Ta, it has 10 Si at 2.42 to 2.80 Å. At a charge of −1, it has 10 Si at 2.42 to 2.77 Å.", "The defect's own relaxation in HSE06 gained 0.01 eV at +3, 0.01 eV at +2, 0.01 eV at +1, 0.01 eV at 0 and 0.01 eV at −1.", "At a charge of +1 the defect can capture an electron from the conduction-band bottom, which frees 0.59 eV. The atoms then move, by 1.3 amu^½ Å in mass-weighted distance, and give 0.12 eV to phonons, so the emission peaks at 0.47 eV. By the forces that set off that motion, the phonons' mean energy is 32 meV, and so the Huang–Rhys factor is 3.8. That makes the band 0.15 eV wide at half its height in the cold, and 0.20 eV at 300 K. The two states' parabolas cross 0.45 eV up, which is the classical barrier to capture without light. Any error in HSE06's gap passes into these energies. Stiff modes rule the phonons' mean energy, so the Huang–Rhys factor is a lower bound. This isn't the light of a transition within Ta's own d or f shells, which wasn't calculated. This hybrid's light, as it's calculated here, wasn't checked against measurement.", "Where Ta has a partly filled d or f shell, its levels are less sure, since its starting structures and spins come from semilocal functionals, and a hybrid too can misplace such a shell.", "The charge +1 is stable by only 0.11 eV, which is within this method's error, so it may not be stable at all."], "on DD-RSH-CAM": ["Our DFT code then relaxed the perfect cell and eight of the defect's structures in DD-RSH-CAM, on the same lattice. The perfect cell's atoms hardly moved. The valence-band top is the perfect cell's highest level, moved by DD-RSH-CAM's step from its k-point to the true top, and the gap of 1.1 eV is DD-RSH-CAM's by our DFT code. DD-RSH-CAM's share of exact exchange falls from 100% at short range to 8% at long range, which is the inverse of the crystal's electronic permittivity, and is half way between at 0.4 Å.", "At each structure's end our DFT code searched for a lower electronic state, with the net spin free. The atoms were held in that search, so it can miss a state that is lower only once they have moved. For the states that count it found none more than 0.03 eV lower.", "With r²SCAN, VASP also relaxed the states that are stable or nearly so in a larger supercell, of 128 atoms whose images lie 15.4 Å apart, and corrected them likewise. That changed their energies by −0.06 eV at +2, +0.18 eV at +1, +0.06 eV at 0 and −0.02 eV at −1. In that cell they and the perfect crystal were last relaxed with four k-points in place of one, which by itself changed their energies by up to 0.12 eV. DD-RSH-CAM wasn't run in that cell, and its energies at those charges are given the same changes. A still larger cell might move a level by up to as much again, either way. Any other charge takes the change of the nearest one that was repeated.", "As the Fermi level rises through the gap, the defect's charge goes from +2 to +1, then 0, then −1. (+2/+1) lies 0.29 eV above the valence-band top and 0.79 eV below the conduction-band bottom. (+1/0) lies 0.50 eV above the valence-band top and 0.58 eV below the conduction-band bottom. (0/−1) lies 0.95 eV above the valence-band top and 0.14 eV below the conduction-band bottom.", "Counting from the valence-band top, the study from r²SCAN's energies, in HSE06's gap of 1.1 eV, has (+2/+1) at 0.35 eV; (+1/0) at 0.56 eV; (0/−1) at 1.01 eV. That puts (+2/+1) 0.79 eV, (+1/0) 0.58 eV and (0/−1) 0.13 eV below HSE06's conduction-band bottom.", "At a charge of +2, with three unpaired electrons and 38% of the atoms' spin on one Ta, it has 10 Si at 2.50 to 2.79 Å. At a charge of +1, it has 10 Si at 2.43 to 2.87 Å. At a charge of 0, with one unpaired electron and 33% of the atoms' spin on one Ta, it has 10 Si at 2.43 to 2.80 Å. At a charge of −1, it has 10 Si at 2.43 to 2.77 Å.", "The defect's own relaxation in DD-RSH-CAM gained 0.01 eV at +3, 0.01 eV at +2, 0.01 eV at +1, 0.01 eV at 0 and 0.01 eV at −1.", "At a charge of +1 the defect can capture an electron from the conduction-band bottom, which frees 0.58 eV. The atoms then move, by 1.3 amu^½ Å in mass-weighted distance, and give 0.12 eV to phonons, so the emission peaks at 0.46 eV. By the forces that set off that motion, the phonons' mean energy is 32 meV, and so the Huang–Rhys factor is 3.7. That makes the band 0.15 eV wide at half its height in the cold, and 0.20 eV at 300 K. The two states' parabolas cross 0.45 eV up, which is the classical barrier to capture without light. Any error in DD-RSH-CAM's gap passes into these energies. Stiff modes rule the phonons' mean energy, so the Huang–Rhys factor is a lower bound. This isn't the light of a transition within Ta's own d or f shells, which wasn't calculated. This hybrid's light, as it's calculated here, wasn't checked against measurement.", "Where Ta has a partly filled d or f shell, its levels are less sure, since its starting structures and spins come from semilocal functionals, and a hybrid too can misplace such a shell. That near the valence-band top, and at so high a charge, (+2/+1) may not lie in the gap at all, given the error of the correction for the cell's size.", "The charge +1 is stable by only 0.11 eV, which is within this method's error, so it may not be stable at all."]}, "run_times": ["HSE06 single point, with a search for lower states, in our DFT code, 2 runs (54 to 55 atoms): 11 to 19 s each on one H100.", "HSE06 relaxation, with a search for lower states, in our DFT code (54 atoms): 17 s on one H200.", "HSE06 band edges of the host in our DFT code (2 atoms): 4 s on 16 vCPUs (AMD EPYC).", "HSE06 relaxation, with a search for lower states, in our DFT code, 8 runs (55 atoms): 101 to 252 s each on 8 vCPUs (AMD EPYC).", "DD-RSH-CAM single point, with a search for lower states, in our DFT code, 2 runs (54 to 55 atoms): 16 to 25 s each on one H100.", "DD-RSH-CAM relaxation, with a search for lower states, in our DFT code (54 atoms): 11 s on one H100.", "DD-RSH-CAM band edges of the host in our DFT code (2 atoms): 5 s on 16 vCPUs (AMD EPYC).", "DD-RSH-CAM relaxation, with a search for lower states, in our DFT code, 8 runs (55 atoms): 117 to 481 s each on 8 vCPUs (AMD EPYC).", "HSE06 single point of a reference in our DFT code (1 atoms): 13 s on 8 vCPUs (AMD EPYC).", "r²SCAN single point, with a search for lower states, in our DFT code, 5 runs (54 to 55 atoms): 35 to 43 s each on 8 vCPUs (AMD EPYC).", "r²SCAN single point of a reference in our DFT code (1 atoms): 4 s on 8 vCPUs (AMD EPYC).", "G₀W₀ of the host in our DFT code (2 atoms): 5 s on 32 vCPUs (AMD EPYC).", "G₀W₀ of a doped supercell in our DFT code (55 atoms): 40 s on 16 vCPUs (AMD EPYC)."]}